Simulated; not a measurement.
{"step": "SiH(CH3)3* → SiH(CH3)2* + CH3*", "face": "W(110)", "about": "Part of a network of reactions for the thermal atomic layer deposition of W on itself. The slab was cut from the crystal at rev-vdW-DF2's lattice (a = 3.172 Å), and is 6.7 Å thick, with its lowest 50% of atoms held. In rev-vdW-DF2's tests of this slab with Cl, CO and an adatom, a finer k-mesh than the energies' moved an energy of adsorption by up to 0.04 eV (2.1%), a wider cell (where the site was the same) by 0.010 eV (0.5%), and more held layers by 0.02 eV (0.8%), where the percentages are of those energies' mean size.", "method": "Plane-wave PAW DFT in our DFT code. rev-vdW-DF2 made the structures and vibrations, from starts that learned potentials proposed, and r²SCAN+rVV10, optB88-vdW and RPBE are single points on those structures. optB88-vdW is close kin to rev-vdW-DF2, so their agreement shows little, and RPBE has no dispersion, so it binds large fragments too weakly. A star marks what is adsorbed. Each fragment is alone in its cell on a clean face, where a film that grows is crowded and rough. Energies are electronic, with no zero-point energy unless they say so. The slab is W64, with its lowest 32 atoms held, in a cell of 1.14 nm² by 25 Å, with a dipole correction. Its k-mesh is 3×3 for structures and 3×3 for energies, which are extrapolated from a Gaussian smearing of 0.2 eV. Each energy had a search for lower electronic states. rev-vdW-DF2's also tested for a magnet, and the other methods have spin only where it found one. Wavenumbers are with the slab held still, so by the reduced mass the stretch of a bond to one of its atoms is too low, by up to about half where that atom is much the lighter. Reactants and products are each at their lowest found, and apart, from runs that aren't among those timed here. For a metal complex that any cycle doses, a whole silane, H2, O2, O3 and N2O, that is only among the forms in which it lands from the gas. Free molecules and solids were relaxed in rev-vdW-DF2 too, in cells and meshes of their own, and each method has one cutoff for them and the slab. Atoms count as bonded within 1.22 times the sum of their covalent radii plus 0.1 Å, and hollows of different stacking aren't told apart.", "search": "The learned potential PET-MAD began 36 scans and 80 guesses with the bonds half made, and refined the lowest. Another learned potential climbed from 32 copies of the lowest tops. DFT tried 4 of the lowest paths, and a lower one may exist. Moves between sites and conformers are taken to be faster than the step. One calculator jumped between all these structures, which is the likely cause of any warning on its trajectory's energy.", "known_errors": ["Against 15 barriers of small molecules on Ru, Rh, Ir and NiAl, derived from measurements (three are those of functionals that match molecular beams, one of them RPBE), the mean absolute error was 0.41 eV (46% of the mean size) in rev-vdW-DF2, 0.50 (55%) in r²SCAN+rVV10, 0.35 (39%) in optB88-vdW and 0.16 (18%) in RPBE. On average rev-vdW-DF2 put the 7 from the gas 0.56 eV (77%) too low, the 5 splittings on the surface 0.29 eV (31%) too low and the 3 recombinations 0.28 eV (22%) too high. In rev-vdW-DF2, 29 differences between them of over 0.2 eV (0.87 on average) were 58% off, and 86% had the right sign. So rev-vdW-DF2 missed our pass mark (0.2 eV and 25%, with differences under 50% off and 85% right in sign). RPBE met it. Trends between faces are barely tested. No measured case had a halogen, a precursor or a large ligand, or was on Mo or a silicide.", "A random 162 steps were searched again on PET-MAD alone, about three times as hard and from another seed. In rev-vdW-DF2 its top was over 0.1 eV lower (about 14% of a typical barrier) in 24, and that much higher in 11. Only 10 of the lower ones were converged saddles that lead to the products, and those were at most 0.5 eV lower.", "As a test of the program alone, VASP made r²SCAN+rVV10 single points on the same structures for 1099 steps of smaller fragments without spin. Its barriers differed from our DFT code's by a mean 0.004 eV (0.6% of their mean size), and by at most 0.03."], "outcome": "On the lowest proposed path DFT couldn't converge this step's saddle, so the barrier is only an estimate, which may be too high or too low. The top is no stationary point: DFT relaxed it with its reacting coordinates held where PET-MAD's path was highest, and with springs on any other bond within the adsorbate that was about to part. ", "in_rev-vdW-DF2": {"apart": {"CH3*": "C to 3 W", "SiH(CH3)2*": "Si to 3 W; H to 1 W"}, "at_the_top": {"bonds_to_the_slab_Å": {"H6–W(s)": [1.88]}, "own_bonds_Å": {"C1–Si5": 1.87, "Si5–H6": 1.56, "Si5–C7": 1.87, "Si5–C11": 1.86}, "bader_charge_e": -0.0, "bader_charges_e": {"C1": -0.72, "Si5": 2.72, "C7": -0.75, "C11": -0.75}, "work_function_eV": {"clean": 5.02, "with_it": 4.2}, "d_band_centre_of_the_bonded_atoms_when_clean_eV": 0.0, "largest_move_of_a_slab_atom_Å": 0.08, "wavenumbers_cm-1": "12 29 35 57 98 123 147 164 171 201 204 219 414 592 662 673 690 713 756 791 842 845 861 1236 1236 1245 1386 1394 1395 1400 1404 1415 2010 2925 2927 2940 2997 2999 3007 3013 3017 3019"}}, "notes": ["SiH(CH3)3* has no energy, as it relaxed to Si(CH3)3* + H*."], "doubts": ["Some of these results are doubtful; see the notes after them."], "notes_on_the_results": {"doubts": ["On PET-MAD the molecule broke as it landed in 16 of 112 tries, so it probably also has a faster way to split than this one."]}, "run_times": ["a search for a fragment's poses with the learned potential PET-MAD (78 atoms): 520 s on 16 vCPUs (Intel Xeon).", "a search for a step's saddles with the learned potential PET-MAD (78 atoms): 3,056 s on 16 vCPUs (Intel Xeon).", "rev-vdW-DF2 search for a saddle and its ends in our DFT code, with the learned potential PET-MAD choosing the steps (78 atoms): 8,992 s on 16 vCPUs (AMD EPYC).", "rev-vdW-DF2 relaxation of a slab in our DFT code (64 atoms): 78 s on 16 vCPUs (Intel Xeon).", "rev-vdW-DF2 single point on a slab in our DFT code, with a search for lower electronic states, 3 runs (64 to 78 atoms): 122 to 322 s each on 16 vCPUs (AMD EPYC, Intel Xeon).", "r²SCAN+rVV10 single point on a slab in our DFT code, with a search for lower electronic states, 2 runs (64 to 78 atoms): 151 to 182 s each on 16 vCPUs (AMD EPYC).", "optB88-vdW single point on a slab in our DFT code, with a search for lower electronic states, 2 runs (64 to 78 atoms): 45 to 155 s each on 16 vCPUs (AMD EPYC, Intel Xeon).", "RPBE single point on a slab in our DFT code, with a search for lower electronic states, 2 runs (64 to 78 atoms): 29 to 85 s each on 16 vCPUs (AMD EPYC, Intel Xeon).", "searches for saddles and their ends with a learned potential, and not DFT (78 atoms): 20 s on one shared H100.", "rev-vdW-DF2 force constants of an adsorbate by finite differences in our DFT code, 3 runs (78 atoms): 1,489 to 3,001 s each on 16 vCPUs (AMD EPYC, Intel Xeon)."]}